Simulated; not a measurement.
{"formula": "RbKCuCl4", "space_group": "P2_1/m", "property": "relaxed structure and formation energy", "method": {"name": "r²SCAN+rVV10", "program": "dft"}, "notes": ["A learned potential took the relaxation's first steps, and DFT finished it. No distortion of lower symmetry was looked for, except any that an order of spins or orbitals brings, so the crystal may be unstable against one.", "The hull is built from a list of measured and predicted phases of these elements, in the same method. Most of those were relaxed by a learned potential and then loosely by DFT, which in a few left the potential's cell as it was.", "In our tests the cohesive energies of 22 transition metals missed by 0.4 eV per atom on average, and a compound carries its elements' errors in proportion.", "A label such as Cl1 counts that element's sites, in the structure's order.", "The formation energy is relative to bcc Rb, bcc K, fcc Cu and Cl₂ molecules.", "Our list of phases has no other structure of this formula, so none was compared.", "Its gap is called direct or indirect in the zone of the magnetic cell, which is twice as large as the crystal's primitive cell and folds its bands.", "Without a U, the gap in r²SCAN+rVV10 of a compound with moments on an open d shell can be several times too narrow.", "r²SCAN+rVV10 can choose the wrong magnetic order, or give one to a crystal that really has none."], "structure": {"cell": {"a": 6.655, "b": 6.625, "c": 9.245, "beta": 109.97}, "sites": [["Rb", "2e", 0.1795, 0.25, 0.4083], ["K", "2e", 0.2922, 0.25, 0.9636], ["Cu", "2e", 0.6928, 0.25, 0.7853], ["Cl", "2e", 0.8693, 0.25, 0.0476], ["Cl", "2e", 0.9223, 0.25, 0.6533], ["Cl", "4f", 0.5342, 0.0031, 0.273]], "relaxed_in": "r²SCAN+rVV10", "before_relaxation": {"source": "a calculated one from the Alexandria database", "space_group": "P2_1/m", "cell": {"a": 6.993, "b": 6.938, "c": 9.314, "beta": 109.41}, "sites": [["Rb", "2e", 0.2111, 0.25, 0.4253], ["K", "2e", 0.2813, 0.25, 0.9502], ["Cu", "2e", 0.7207, 0.25, 0.8009], ["Cl", "2e", 0.8793, 0.25, 0.0562], ["Cl", "2e", 0.9059, 0.25, 0.6414], ["Cl", "4f", 0.4981, 0.0016, 0.2537]]}}, "values": {"formation_energy_eV_per_atom": -1.64, "energy_above_hull_meV_per_atom": 50, "cohesive_energy_eV_per_atom": 3.23, "band_gap_eV": 0.47, "gap_is_direct": false, "least_direct_gap_eV": 0.49, "density_g_per_cm3": 2.86, "volume_Å3_per_atom": 27.37, "magnetic_order": "antiferromagnetic", "kind_of_order_is_decided_in_this_method": true, "net_moment_μB_per_formula_unit": 0.0, "dimensions_of_bonding": 3, "is_polar": false, "nearest_neighbours_Å": {"Cu–Cl": 2.2, "K–Cl": 3.08, "Rb–Cl": 3.27}, "neighbours": {"Rb": "8 Cl at 3.27 to 3.44 Å", "K": "9 Cl at 3.08 to 3.65 Å and 1 Cu at 3.58 Å", "Cu": "4 Cl (2 at 2.20, 1 at 2.26 and 1 at 2.31 Å) [CuCl₄ tetrahedron, angles 99 to 114°]", "Cl1": "1 Cu at 2.31 Å, 4 K (1 at 3.16, 2 at 3.47 and 1 at 3.65 Å) and 1 Rb at 3.27 Å", "Cl2": "1 Cu at 2.26 Å, 1 K at 3.08 Å and 3 Rb (1 at 3.27 and 2 at 3.39 Å)", "Cl3": "1 Cu at 2.20 Å, 2 K at 3.21 and 3.26 Å and 2 Rb at 3.36 and 3.44 Å"}, "shortest_distances_of_other_pairs_Å": {"Rb–Cu": 3.96}, "lowest_mixture_of_other_formulas": [{"formula": "RbCuCl3", "space_group": "I4/mcm", "share_of_atoms": 0.714, "formation_energy_eV_per_atom": -1.451, "structure_is_from": "the Materials Project"}, {"formula": "KCl", "space_group": "Fm-3m", "share_of_atoms": 0.286, "formation_energy_eV_per_atom": -2.288, "structure_is_from": "the Materials Project"}], "energy_above_that_mixture_meV_per_atom": 50}, "notes_on_the_results": {"on_the_method": {"known_error": "On compounds with a large volume per atom in our tests, it missed measured formation enthalpies by 0.06 eV per atom and volumes by 1.7% on average. Its competing phases and elements may have used any of our builds. Put on one zero, their energies agreed within 0.13 meV per atom in nine of ten, but about one magnetic run in fifty ended in another state."}}, "run_times": {"relaxation_and_ground_state": ["The learned potential PET-MAD, first guess at the structure, which DFT may not use (14 atoms): 10 s on 4 vCPUs (AMD EPYC).", "r²SCAN+rVV10 single point, 2 runs (14 atoms): 13 s (54 k-points, light settings) and 24 s (24 k-points, spin-polarised) on 4 vCPUs (Intel Xeon).", "r²SCAN+rVV10 single point, 19 runs (spin-polarised): from 8 s (14 atoms, 72 k-points, light settings) to 47 s (28 atoms, 48 k-points) on 16 vCPUs (Intel Xeon), summing to 6.7 min.", "r²SCAN+rVV10 relaxation, 2 runs (spin-polarised): 35 s (14 atoms, 54 k-points, 9 steps) and 83 s (28 atoms, 48 k-points, 5 steps) on 16 vCPUs (Intel Xeon).", "r²SCAN+rVV10 single point with band energies, 2 runs (28 atoms, 48 k-points, spin-polarised): 80 s (bands at 45 k-points) and 1.8 min (bands at 77 k-points) on 16 vCPUs (Intel Xeon).", "Together these used 3.2 vCPU-hours."]}}